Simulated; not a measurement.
{"formula": "TbMnSi", "space_group": "P4/nmm", "property": "surface energy and work function", "of": {"face": "(1 0 3)", "termination": "Si, with Tb at 0.25 Å, Mn at 1.35 Å and Si at 2.05 Å beneath it as cut"}, "method": {"name": "r²SCAN on a slab", "program": "our DFT code", "known_error": "In our r²SCAN tests on four faces of Fe and Ni, work functions were 0.25 to 1.0 eV too low, and Fe's mean surface energy matched measurement; other magnets' are untested."}, "notes": ["The slab was started in the crystal's magnetic order, and no other was tried at the face.", "The surface stress is rough: in our test on one face of a metal, it went from 0.8 to 1.9 N/m with the mesh and the thickness.", "The moments are sizes, for each element's outermost atoms, however deep those lie. Each is within a sphere whose radius is about 0.4 of its atom's shortest bond, so a change in that bond at the face changes the value by that alone.", "The cut isn't flat, but goes round some atoms.", "The slab is bare and stoichiometric. A learned potential (PET-OMat) chose its cut and starting positions, from which r²SCAN relaxed it. A reconstruction may have been missed, and no other thickness was tried.", "The remaining notes are on the crystal's structure and ground state.", "Tb is calculated as trivalent, with its 4f electrons held in the core, so their moment and levels are left out. Its PAW file is pslibrary's, regenerated with an added f projector that was set by agreement with VASP.", "r²SCAN can give a metal moments that are too large, or that the real one lacks, and can choose the wrong order.", "r²SCAN's large moments on Mn made several metals' volumes over 5% too large in our tests."], "values": {"surface_energy_J_per_m2": 1.59, "work_function_eV": 3.49, "tensile_surface_stress_averaged_over_directions_N_per_m": 0.8, "outer_atoms_move_out_from_slab_middle_A": {"Si": -0.21}, "moment_within_spheres_of_topmost_atoms_μB": {"Mn": 3.63}, "their_moment_within_spheres_in_the_crystal_μB": {"Mn": 3.6}}, "structure": {"origin_choice": 2, "cell": {"a": 4.027, "c": 7.17}, "sites": [["Tb", "2c", 0.25, 0.25, 0.3464], ["Mn", "2a", 0.75, 0.25, 0], ["Si", "2c", 0.25, 0.25, 0.7804]], "relaxed_in": "r²SCAN", "starting_structure": "a measured one from the Crystallography Open Database", "slab": {"atoms": 30, "thickness_A": 10.3, "surface_cell": {"a": 4.03, "b": 14.05, "gamma": 90.0}}}, "ground_state": {"method": "r²SCAN", "program": "our DFT code", "energy_above_hull_meV_per_atom": 0, "magnetic_order_without_4f_moments": "antiferromagnetic"}, "notes_on_the_results": {"notes": ["The cut breaks 17.7 Tb–Si (2.99 to 3.11 Å), 17.7 Tb–Tb (3.60 Å), 3.5 Mn–Mn (2.85 Å), 3.5 Mn–Si (2.56 Å) and 3.5 Tb–Mn (3.20 Å) bonds per nm², for the two new faces together."]}, "run_times": {"this_property": ["The learned potential PET-OMat, first guess at the structure, which DFT may not use (6 atoms): 9 s on 4 vCPUs (AMD EPYC).", "The learned potential PET-OMat, screening and relaxations of candidate slabs, 3 runs (at most 96 atoms): from 29 s (1 face) to 87 s (12 faces) on 16 vCPUs, summing to 2.7 min.", "Our DFT code, r²SCAN relaxation in a fixed cell, 3 runs (spin-polarised, cell with vacuum): from 28 s (12 atoms, 81 k-points, 5 steps) to 3.1 min (30 atoms, 27 k-points, 6 steps) on 16 vCPUs (AMD EPYC), summing to 5.5 min.", "Our DFT code, r²SCAN single point, 6 runs (spin-polarised): from 22 s (12 atoms, 196 k-points, cell with vacuum) to 4.2 min (30 atoms, 56 k-points, cell with vacuum) on 16 vCPUs (AMD EPYC), summing to 10 min.", "Together these used 4.9 vCPU-hours.", "These runs were for 3 cuts of its faces together."]}}